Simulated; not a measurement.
{"formula": "CaAl4Si2O10(OH)2", "space_group": "Cc", "property": "orbital make-up of the electronic states", "method": {"name": "r²SCAN, with Löwdin's projections of the states", "program": "our DFT code", "known_error": "In our tests on 61 crystals, our DFT code and VASP agreed within 0.05 eV on a centre and 1 point on a share nine times in ten, but another choice of orbitals often changes a share by 10 to 60% of itself, and typically moves a centre by 0.1 eV, or by 0.3 for an early metal's d and 0.7 for a metal's p."}, "notes": ["Our DFT code projects the states on free atoms' orbitals, made orthogonal by Löwdin's method, and our own script averages over energy, so counts and shares are approximate.", "A shell's centre is the mean energy of the middle 80% of its filled states, over all its element's atoms, and its marks are the means around their 10% and 90% points. Its count includes its share of the bonds, so a formally empty shell has one too.", "What a shell has below the lowest energy that is counted, as in the 2s bands of N, O and F, is left out, so its count can be short.", "Energies are from the valence-band top, and states are counted down to −12 eV. A shell may have gaps between its marks, so its centre is a mean and needn't be a level. Weight in a distant band can pull a mark far out, and the centre too.", "The shares of the highest filled and the lowest empty state are means over any states that are degenerate with them. Those within 0.3 eV can differ, since a flatter band nearby can outweigh that state.", "The empty d shell of Ca is projected on for the shares, and not for the counts.", "The d shell of Ca is wide enough to take in part of the neighbours' states, so its weight in the filled states can be too high.", "The remaining notes are on the crystal's structure and ground state.", "The gap in r²SCAN is typically 20 to 30% too narrow, by our tests."], "caution": "Some of these results are doubtful; see the notes after them.", "values": {"filled_shells": {"Al 3p": {"electrons_per_atom": 0.7, "centre_eV": -3.81, "lower_mark_eV": -6.0, "upper_mark_eV": -1.7}, "H 1s": {"electrons_per_atom": 0.3, "centre_eV": -5.54, "lower_mark_eV": -6.7, "upper_mark_eV": -3.0}, "Si 3p": {"electrons_per_atom": 0.9, "centre_eV": -4.69, "lower_mark_eV": -5.8, "upper_mark_eV": -2.6}, "O 2p": {"electrons_per_atom": 5.2, "centre_eV": -2.85, "lower_mark_eV": -5.8, "upper_mark_eV": -0.7}}, "shares_within_0.3_eV_of_the_valence_band_top_percent": {"O 2p": 97, "Al 3p": 1, "the rest": 2}, "shares_within_0.3_eV_of_the_conduction_band_bottom_percent": {"H 1s": 6, "O 2p": 3, "Al 3p": 2, "the rest": 88}, "shares_of_the_highest_filled_state_percent": {"O 2p": 97, "Al 3p": 1, "the rest": 2}, "shares_of_the_lowest_empty_state_percent": {"H 1s": 6, "O 2p": 1, "the rest": 92}}, "structure": {"cell": {"a": 5.101, "b": 8.834, "c": 19.166, "beta": 95.6}, "sites": [["Ca", "4a", -0.0005, 0.0948, 0.0001], ["Al", "4a", 0.0359, 0.429, 0.1081], ["Al", "4a", 0.2504, 0.0828, 0.7502], ["Al", "4a", 0.2488, 0.4157, 0.75], ["Al", "4a", 0.4519, 0.2579, 0.8921], ["H", "4a", 0.1362, 0.1602, 0.1913], ["H", "4a", 0.3612, 0.3422, 0.3091], ["Si", "4a", 0.0452, 0.2415, 0.6049], ["Si", "4a", 0.4641, 0.0725, 0.3953], ["O", "4a", 0.038, 0.4463, 0.1976], ["O", "4a", 0.0453, 0.0668, 0.1982], ["O", "4a", 0.105, 0.245, 0.6897], ["O", "4a", 0.1371, 0.4008, 0.5714], ["O", "4a", 0.2106, 0.107, 0.5704], ["O", "4a", 0.2311, 0.2797, 0.0807], ["O", "4a", 0.2662, 0.3988, 0.9301], ["O", "4a", 0.2883, 0.2144, 0.4195], ["O", "4a", 0.3608, 0.0839, 0.9285], ["O", "4a", 0.3792, 0.2512, 0.8026], ["O", "4a", 0.4518, 0.4356, 0.3021], ["O", "4a", 0.4551, 0.0602, 0.3106]], "relaxed_in": "r²SCAN", "starting_structure": "a calculated one from the Materials Project"}, "ground_state": {"method": "r²SCAN", "program": "our DFT code", "energy_above_hull_meV_per_atom": 0, "magnetic_order": "none"}, "notes_on_the_results": {"notes": ["The rest of the states lies in shells that aren't named, such as most elements' outer s, or in no orbital, as between the atoms. At the conduction-band bottom it is so large that the named shells are a poor description. Most metals' empty p shells aren't projected on, so their neighbours' counts and shares take in part of that weight."]}, "run_times": {"this_property": ["Our DFT code, r²SCAN single point with density of states, 2 runs (42 atoms, 108 k-points, 507-point k-mesh for the density of states): 2.4 to 2.6 min each on 16 vCPUs (AMD EPYC).", "Of these, the runs added for the analysis of the shells (methods run: r²SCAN) used 39 vCPU-minutes.", "Of these, the runs added for the analysis of the band edges (methods run: r²SCAN) used 42 vCPU-minutes.", "A calculation may also rest on runs that weren't added for it."]}}